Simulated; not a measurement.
{"formula": "C16H6O10V2", "space_group": "I4_122", "property": "orbital make-up of the electronic states", "method": {"name": "r²SCAN+rVV10, with Löwdin's projections of the states", "program": "our DFT code", "known_error": "In our tests on 61 crystals, our DFT code and VASP agreed within 0.05 eV on a centre and 1 point on a share nine times in ten, but another choice of orbitals often changes a share by 10 to 60% of itself, and typically moves a centre by 0.1 eV, or by 0.3 for an early metal's d and 0.7 for a metal's p."}, "notes": ["Our DFT code projects the states on free atoms' orbitals, made orthogonal by Löwdin's method, and our own script averages over energy, so counts and shares are approximate.", "A shell's centre is the mean energy of the middle 80% of its filled states, over all its element's atoms, and its marks are the means around their 10% and 90% points. Its count includes its share of the bonds, so a formally empty shell has one too.", "What a shell has below the lowest energy that is counted, as in the 2s bands of N, O and F, is left out, so its count can be short.", "Energies are from the valence-band top, and states are counted down to −12 eV. A shell may have gaps between its marks, so its centre is a mean and needn't be a level. Weight in a distant band can pull a mark far out, and the centre too.", "The shares of the highest filled and the lowest empty state are means over any states that are degenerate with them. Those within 0.3 eV can differ, since a flatter band nearby can outweigh that state.", "The rest of the states lies in shells that aren't named, such as most elements' outer s, or in no orbital, as between the atoms. Most metals' empty p shells aren't projected on, so their neighbours' counts and shares take in part of that weight.", "The remaining notes are on the crystal's structure and ground state.", "Without a U, the gap in r²SCAN+rVV10 of a compound with moments on an open d shell can be several times too narrow.", "r²SCAN+rVV10 can choose the wrong magnetic order, or give one to a crystal that really has none."], "caution": "The crystal's structure or ground state is in some doubt; see the notes after the results.", "values": {"filled_shells": {"V 3d": {"electrons_per_atom": 3.0, "centre_eV": -3.85, "lower_mark_eV": -7.9, "upper_mark_eV": -0.3}, "H 1s": {"electrons_per_atom": 0.6, "centre_eV": -6.4, "lower_mark_eV": -9.5, "upper_mark_eV": -4.2}, "C 2p": {"electrons_per_atom": 2.4, "centre_eV": -5.74, "lower_mark_eV": -9.7, "upper_mark_eV": -2.1}, "O 2p": {"electrons_per_atom": 4.7, "centre_eV": -4.72, "lower_mark_eV": -8.6, "upper_mark_eV": -2.5}}, "shares_within_0.3_eV_of_the_valence_band_top_percent": {"V 3d": 74, "O 2p": 23, "C 2p": 1, "the rest": 2}, "shares_within_0.3_eV_of_the_conduction_band_bottom_percent": {"V 3d": 82, "O 2p": 13, "C 2p": 4, "the rest": 2}, "shares_of_the_highest_filled_state_percent": {"V 3d": 70, "O 2p": 27, "C 2p": 1, "the rest": 2}, "shares_of_the_lowest_empty_state_percent": {"V 3d": 85, "O 2p": 8, "C 2p": 5, "the rest": 2}, "other_spins_edge_below_the_valence_band_top_eV": 1.3, "other_spins_edge_above_the_conduction_band_bottom_eV": 0.76, "top_and_bottom_have_opposite_spins": false}, "structure": {"cell": {"a": 15.008, "c": 11.866}, "sites": [["V", "8e", 0.1983, 0.8017, 0], ["H", "8c", 0, 0, 0.1098], ["H", "16g", 0.0707, 0.6245, 0.8288], ["C", "8c", 0, 0, 0.201], ["C", "8c", 0, 0, 0.4381], ["C", "16g", 0.0402, 0.5689, 0.8721], ["C", "16g", 0.0422, 0.5677, 0.9893], ["C", "16g", 0.0924, 0.6391, 0.0481], ["O", "8f", 0.7594, 0.25, 0.125], ["O", "16g", 0.1044, 0.711, -0.0062], ["O", "16g", 0.12, 0.6232, 0.146]], "relaxed_in": "r²SCAN+rVV10", "starting_structure": "a measured one from the Crystallography Open Database"}, "ground_state": {"method": "r²SCAN+rVV10", "program": "our DFT code", "energy_above_hull_meV_per_atom": 181, "magnetic_order": "ferromagnetic", "kind_of_order_is_decided_in_this_method": false}, "notes_on_the_results": {"notes": ["The remaining notes are on the crystal's structure and ground state.", "The magnetic order is undecided, since the lowest states are too close to rank with confidence."]}, "run_times": {"this_property": ["Our DFT code, r²SCAN+rVV10 single point with density of states, with its SCF unconverged (68 atoms, 4×4×4 k-mesh, 6×6×6 k-mesh for the density of states, spin-polarised): 14 min on 16 vCPUs (AMD EPYC).", "Our DFT code, r²SCAN+rVV10 single point with density of states (68 atoms, 4×4×4 k-mesh, 6×6×6 k-mesh for the density of states, spin-polarised): 13 min on 32 vCPUs (AMD EPYC).", "Together these used 11 vCPU-hours."]}}